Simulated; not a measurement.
{"formula": "HfFe4Ag", "space_group": "F-43m", "property": "magnetic ground state among collinear orders", "method": {"name": "r²SCAN", "program": "dft", "known_error": "On metals of V to Ni other than oxides and halides in our tests, it told rightly whether a magnet has a net moment or is an antiferromagnet in 82 of 96, made strong magnets' net moments 14% too large on average, and gave moments to 13 of 22 that have no magnetic order. Its competing phases and elements may have used any of our builds. Put on one zero, their energies agreed within 0.13 meV per atom in nine of ten, but about one magnetic run in fifty ended in another state."}, "notes": ["The moments are spins alone, and a site's is that within a sphere whose radius is about 0.4 of its atom's shortest bond.", "The values with spin–orbit coupling rest on a further run, with no atom moved and the spins started along c. All the others leave it out.", "The polarisation is averaged over about 0.1 eV.", "Moments that are too large can reverse the polarisation's sign, as they do in iron.", "r²SCAN puts the magnetic metals Cr, Fe and Co too low in energy beside many of their compounds, so one that has been made can seem unstable, most of all where that element is among its competing phases.", "In our tests r²SCAN made most magnetic metals' net moments too large, a few by over half. A weak moment can be several times too large, and even a large one may not be real."], "caution": "Some of these results are doubtful; see the notes after them.", "values": {"magnetic_order": "ferrimagnetic", "kind_of_order_is_decided_in_this_method": true, "net_moment_μB_per_formula_unit": 9.09, "magnetisation_T": 1.25, "site_moments_μB": {"Hf": -0.56, "Fe": 2.62}, "spin_polarisation_at_fermi_level_percent": 9, "with_spin_orbit": {"sizes_of_spin_moments_μB": {"Hf": 0.55, "Fe": 2.64}, "net_spin_moment_μB_per_formula_unit": 9.18}, "without_it_on_the_same_k_points": {"sizes_of_spin_moments_μB": {"Hf": 0.56, "Fe": 2.64}, "net_spin_moment_μB_per_formula_unit": 9.17}, "list_of_orders": [{"order": "parallel spins on Fe with Hf opposed", "energy_meV_per_magnetic_atom": 0}, {"order": "spins opposed in none of the Fe–Fe pairs at 2.44 Å and half at 2.49 Å", "energy_meV_per_magnetic_atom": 90}, {"order": "spins opposed in none of the Fe–Fe pairs at 2.44 Å and 2/3 at 2.49 Å", "energy_meV_per_magnetic_atom": 133}, {"order": "spins opposed in half of the Fe–Fe pairs at 2.44 Å and none at 2.49 Å", "energy_meV_per_magnetic_atom": 181}]}, "structure": {"cell": {"a": 6.966}, "sites": [["Hf", "4a", 0, 0, 0], ["Fe", "16e", 0.6263, 0.6263, 0.6263], ["Ag", "4c", 0.25, 0.25, 0.25]], "relaxed_in": "r²SCAN", "starting_structure": "a calculated one from the Alexandria database"}, "ground_state": {"method": "r²SCAN", "program": "dft", "energy_above_hull_meV_per_atom": 131}, "notes_on_the_results": {"notes": ["By their coarse meshes of k-points, the list's energies can be several meV off.", "This is the lowest state found from nine collinear starts. The list's distances and energies, per Fe, are from rougher runs with fewer k-points, on the structure relaxed from parallel spins. With the two compared states relaxed and with the full k-points, the best other state whose large spins aren't parallel lies 84 meV per Fe higher. The list leaves out further states, from +191 up."]}}